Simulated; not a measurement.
{"formula": "Ba2Zn2Al", "space_group": "C2/m", "property": "electric field gradients and quadrupole couplings", "method": {"name": "r²SCAN", "program": "dft", "known_error": "In our tests on 74 crystals, 83 quadrupole couplings of various elements lay typically 10% from the measured ones, and within 25% four times in five, though small ones can be far off."}, "notes": ["The gradients are for atoms at rest. Vzz is the tensor's principal value of largest size. A coupling is the size of eQVzz/h, for the isotope's tabulated quadrupole moment Q (Stone, IAEA, INDC(NDS)-0833, 2021). A site's number counts its element's sites in the structure's order."], "caution": "Some of these results are doubtful; see the notes after them.", "structure": {"cell": {"a": 12.85, "b": 4.558, "c": 12.093, "beta": 118.59}, "sites": [["Ba", "4i", 0.0002, 0, 0.3448], ["Ba", "4i", 0.1992, 0, 0.1143], ["Zn", "4i", 0.304, 0, 0.4457], ["Zn", "4i", 0.4957, 0, 0.8845], ["Al", "4i", 0.2911, 0, 0.6591]], "relaxed_in": "r²SCAN", "starting_structure": "a calculated one from the Alexandria database"}, "values": {"sites": {"Ba1": {"Vzz_1e21_V_per_m2": 7.77, "asymmetry": 0.5, "isotope": "137Ba", "quadrupole_coupling_size_MHz": 44.4, "highest_NQR_line_MHz": 23.1}, "Ba2": {"Vzz_1e21_V_per_m2": 6.28, "asymmetry": 0.58, "isotope": "137Ba", "quadrupole_coupling_size_MHz": 35.8, "highest_NQR_line_MHz": 18.9}, "Zn1": {"Vzz_1e21_V_per_m2": 4.44, "asymmetry": 0.17, "isotope": "67Zn", "quadrupole_coupling_size_MHz": 13.1, "highest_NQR_line_MHz": 3.91}, "Zn2": {"Vzz_1e21_V_per_m2": 6.11, "asymmetry": 0.71, "isotope": "67Zn", "quadrupole_coupling_size_MHz": 18.0, "highest_NQR_line_MHz": 5.0}, "Al": {"Vzz_1e21_V_per_m2": -0.36, "asymmetry": 0.51, "Vzz_axis": "towards a neighbouring Zn", "isotope": "27Al", "quadrupole_coupling_size_MHz": 1.29, "highest_NQR_line_MHz": 0.371}}}, "ground_state": {"method": "r²SCAN", "program": "dft", "energy_above_hull_meV_per_atom": 44, "magnetic_order": "none"}, "notes_on_the_results": {"notes": ["At Al, a coarser mesh of k-points changes the gradient by 10%.", "By Löwdin's projections, Al's p orbital along the axis of Vzz holds 0.98 electrons, and the two across it 0.96 each on average. These counts move charge from anions to cations, so they compare only between sites with like neighbours, and to about 0.03 electron. In our tests an imbalance of under 0.2 electron followed the gradient poorly.", "At Ba1, Ba2, Zn1 and Zn2, a coarser mesh of k-points may change the gradient by up to a quarter, or by 0.04 × 10²¹ V/m² where it is small."]}, "run_times": {"this_property": ["r²SCAN single point with electric field gradients, 2 runs (10 atoms): 24 s (675 k-points) and 36 s (1,512 k-points) on 16 vCPUs (AMD EPYC).", "r²SCAN single point (10 atoms, 300 k-points): 19 s on 16 vCPUs (AMD EPYC).", "Together these used 21 vCPU-minutes."]}}